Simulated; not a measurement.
{"material": "amorphous Hf₄₉Y₃₃Si₁₈ oxide", "family": "amorphous high-κ oxides", "design": {"base": "Hf", "second": "Si", "second_percent": 18, "third": "Y", "third_percent": 33, "fourth": null, "fourth_percent": 0, "nitrogen": 0}, "nominal_atomic_percent": {"Hf": 17.28, "O": 64.73, "Si": 6.35, "Y": 11.64}, "method": "One cell of this glass, which learned potentials quenched from the melt and DFT then relaxed. One cell's values scatter about the glass's. Springs kept the hot anions from pairing. So fast a quench leaves more disorder than a real glass has, and the composition may really crystallise or unmix. VASP then calculated the cells in r²SCAN+rVV10 at one k-point, without spin. A cell counts as relaxed if no force is over 0.15 eV/Å. A learned potential proposes how the ions follow a strain or a field, and directions in which it slides are pinned. That can leave one cell's modulus a fifth too high. The moduli are Voigt's averages, an upper bound. Neighbours are counted within 1.32 times the cation's usual distance to its three nearest anions, and their means are over the cations. The mean bond length averages each kind of bond's median. The formation energy is from the elements' crystals and molecules, whose runs had their own cutoff and k-meshes, with no correction. The electrons' responses are plain r²SCAN's. The spectrum is of independent electrons on a finer mesh, with the empty bands raised by HSE06's shift. Tauc's line is fitted where α is 30,000 to 200,000 per cm, and no gap is given where it ends well below the cells' lowest transitions. The index is at 633 nm, from ε∞ in a finite field, with that spectrum's dispersion.", "check_against_measurements": {"summary": "Against measurements on dense films and bulk glasses of oxides and oxynitrides, this method's mean error, and its root-mean-square error in a change, were: density 1% low and 5% (45 cases); Young's modulus 18% low and 21% (29 cases); index 1% high and 3% (34 cases); dielectric constant κ 3% low and 37% (76 cases); Tauc gap 13% low and 23% (31 cases, and 1 with no value). Over amorphous materials of all sorts, they were 1% high and 2% for 50 bond lengths, and 1% high and 13% for 53 coordination numbers. No formation energy or thermal conductivity was compared.", "properties": {"density": {"bar": "met", "least_change_taken_as_resolved": "12%"}, "Young's modulus": {"bar": "missed, with an error in a change of 21% (23% among films), against a bar of 11% and 64% for predicting no change", "least_change_taken_as_resolved": "26%"}, "refractive index": {"bar": "missed, with an error in a change of 4.1% among films, against a bar of 3.5% and 19% for predicting no change", "least_change_taken_as_resolved": "7%"}, "dielectric constant κ": {"bar": "missed, with an error in a change of 37% (45% among films), against a bar of 15% and 90% for predicting no change", "least_change_taken_as_resolved": "57%"}, "Tauc gap": {"bar": "missed, with an error in a change of 23%, against a bar of 9% and 39% for predicting no change", "least_change_taken_as_resolved": "26%"}, "mean bond length": {"bar": "missed, with an error in a change of 2.7% among films, against a bar of 2% and 22% for predicting no change", "least_change_taken_as_resolved": "4%"}, "mean coordination number": {"bar": "missed, with an error in a change of 13% (15% among films), against a bar of 10% and 69% for predicting no change", "least_change_taken_as_resolved": "17%"}}}, "atoms_in_the_cell": {"Hf": 17, "O": 66, "Si": 7, "Y": 12}, "density_g_per_cm3": 6.482, "youngs_modulus_gpa": 106.445, "mean_coordination": 5.861, "mean_bond_length_angstrom": 2.109, "formation_energy_ev_per_atom": -3.615, "static_dielectric_constant": 14.006, "refractive_index": 1.917, "tauc_gap_ev": 5.885, "bulk_modulus_gpa": 89.914, "shear_modulus_gpa": 40.856, "electronic_dielectric_constant": 3.583, "hse06_gap_between_levels_at_gamma_ev": 5.684, "failures": [], "structure_from_the_learned_potential": {"cubic_cell_side_angstrom": 11.208, "positions_angstrom": {"Hf": [[4.549, 0.442, 9.702], [5.219, 10.95, 5.938], [9.887, 10.4, 1.765], [6.178, 3.264, 5.744], [4.27, 8.596, 11.198], [0.716, 2.021, 3.345], [9.75, 9.278, 5.266], [0.085, 4.825, 1.07], [7.476, 10.535, 10.022], [4.03, 6.802, 5.391], [4.487, 2.466, 1.923], [3.255, 3.983, 4.47], [9.186, 4.189, 5.943], [7.055, 8.526, 3.873], [2.032, 11.049, 0.681], [6.035, 5.048, 10.7], [7.653, 2.229, 8.593]], "O": [[8.688, 7.62, 0.362], [3.931, 2.716, 6.007], [1.922, 3.769, 8.076], [10.675, 5.443, 5.48], [3.806, 10.13, 1.541], [7.659, 6.945, 2.725], [5.672, 7.214, 4.303], [0.446, 9.925, 1.146], [6.3, 1.258, 5.291], [7.78, 8.651, 9.28], [2.725, 3.046, 2.656], [0.657, 0.493, 5.076], [6.196, 9.511, 2.352], [8.962, 10.854, 0.068], [6.676, 9.746, 5.445], [5.148, 3.249, 3.75], [5.67, 10.095, 10.728], [5.665, 0.867, 2.262], [7.728, 3.613, 4.269], [5.948, 2.903, 7.724], [8.213, 2.515, 6.648], [3.962, 5.68, 3.392], [7.628, 4.128, 9.582], [0.273, 8.764, 4.471], [11.091, 1.491, 7.331], [11.077, 3.182, 2.026], [0.968, 1.169, 10.781], [8.491, 0.309, 8.594], [9.86, 8.66, 7.212], [4.911, 4.929, 5.764], [3.633, 1.471, 0.278], [10.161, 2.407, 4.917], [3.325, 1.638, 8.677], [4.056, 8.111, 9.202], [8.499, 7.762, 5.237], [1.032, 7.673, 7.931], [7.544, 5.173, 6.352], [9.524, 2.711, 9.417], [4.372, 10.581, 4.029], [10.188, 4.939, 10.619], [9.997, 4.617, 7.843], [8.917, 9.554, 3.328], [1.517, 3.002, 4.934], [1.763, 4.689, 0.01], [5.407, 7.65, 6.941], [0.574, 10.157, 8.39], [3.404, 6.22, 7.557], [9.356, 0.062, 5.647], [10.003, 6.121, 2.106], [8.695, 6.324, 9.113], [2.183, 5.705, 5.264], [6.447, 1.196, 9.917], [5.205, 6.765, 0.252], [7.599, 5.219, 0.959], [10.029, 0.836, 2.764], [4.36, 4.074, 10.103], [5.755, 5.972, 8.826], [3.031, 10.256, 10.19], [10.373, 8.355, 9.758], [5.009, 10.689, 7.962], [3.022, 11.013, 6.28], [1.849, 0.501, 2.643], [5.232, 4.186, 1.283], [2.979, 8.477, 5.672], [2.733, 7.784, 0.778], [1.353, 5.725, 2.372]], "Si": [[11.052, 8.701, 8.317], [4.672, 6.999, 8.231], [9.29, 4.47, 9.367], [8.531, 6.431, 1.485], [8.91, 7.676, 9.962], [5.03, 10.597, 2.52], [10.574, 1.118, 5.869]], "Y": [[0.981, 5.532, 7.213], [2.125, 1.78, 6.765], [8.232, 1.44, 4.13], [7.61, 7.152, 7.206], [2.173, 10.148, 4.412], [10.542, 0.746, 9.356], [0.356, 6.583, 3.944], [6.19, 5.237, 3.122], [2.313, 2.904, 10.212], [3.226, 5.786, 1.262], [2.718, 9.404, 7.865], [4.164, 4.085, 7.922]]}}, "structure_relaxed_by_dft": {"cubic_cell_side_angstrom": 11.11, "positions_angstrom": {"Hf": [[4.63, 0.527, 9.78], [4.968, 0.072, 5.953], [9.934, 10.097, 1.869], [6.307, 3.229, 5.71], [4.379, 8.512, 0.32], [0.572, 2.02, 3.288], [9.628, 9.459, 5.063], [0.055, 4.905, 1.068], [7.489, 10.382, 9.976], [3.947, 6.669, 5.152], [4.594, 2.386, 1.975], [3.3, 3.749, 4.534], [9.235, 4.231, 5.77], [6.865, 8.492, 3.959], [1.99, 10.996, 0.636], [6.058, 4.984, 10.599], [7.7, 2.182, 8.539]], "O": [[8.523, 7.603, 0.085], [3.95, 2.246, 5.926], [1.791, 3.485, 7.974], [10.659, 5.599, 5.379], [3.697, 10.248, 1.577], [7.601, 7.091, 2.61], [5.942, 6.86, 4.697], [0.456, 9.804, 0.833], [6.445, 1.237, 5.224], [7.672, 8.612, 8.919], [2.835, 3.033, 2.623], [0.413, 0.353, 5.054], [5.645, 9.118, 2.445], [8.947, 10.591, 0.163], [5.94, 9.58, 5.364], [5.235, 3.171, 3.794], [5.706, 9.995, 10.747], [5.89, 0.747, 2.279], [7.767, 3.592, 4.114], [5.956, 2.692, 7.651], [8.278, 2.63, 6.649], [4.103, 5.538, 3.423], [7.598, 4.105, 9.462], [10.977, 8.989, 3.619], [10.849, 1.421, 7.284], [10.899, 3.217, 1.959], [0.991, 1.312, 10.746], [8.503, 0.285, 8.563], [10.51, 9.014, 6.732], [4.756, 4.711, 5.916], [3.699, 1.53, 0.316], [10.071, 2.442, 4.789], [3.331, 1.58, 8.656], [3.959, 7.901, 9.495], [8.294, 8.07, 5.433], [1.343, 7.72, 7.83], [7.487, 5.09, 6.176], [9.525, 2.736, 9.391], [4.148, 10.961, 3.973], [10.13, 5.082, 10.432], [10.006, 4.561, 7.701], [8.368, 9.853, 3.328], [1.558, 2.775, 4.912], [1.741, 4.754, 0.018], [4.532, 7.561, 7.013], [0.835, 10.183, 8.59], [3.091, 5.716, 8.198], [8.993, 0.208, 5.534], [9.986, 6.373, 1.929], [8.546, 6.244, 8.769], [2.299, 5.441, 5.398], [6.545, 1.181, 9.967], [5.248, 6.63, 0.412], [7.647, 5.206, 0.975], [10.007, 0.748, 2.666], [4.432, 3.964, 10.05], [5.693, 5.99, 8.726], [3.154, 10.209, 10.207], [10.263, 8.261, 9.314], [4.99, 10.673, 7.972], [2.9, 10.64, 6.242], [1.668, 0.513, 2.573], [5.376, 4.035, 1.292], [2.574, 7.998, 4.522], [2.849, 7.727, 1.166], [1.362, 5.554, 2.479]], "Si": [[0.149, 8.773, 8.133], [4.278, 6.743, 8.434], [9.258, 4.482, 9.21], [8.478, 6.553, 1.355], [8.799, 7.61, 9.573], [4.916, 10.559, 2.594], [10.279, 1.16, 5.818]], "Y": [[1.016, 5.437, 7.294], [1.953, 1.55, 6.784], [8.012, 1.301, 3.72], [7.019, 7.007, 7.004], [2.051, 10.103, 4.212], [10.499, 0.723, 9.4], [0.687, 6.787, 3.964], [6.374, 5.136, 3.042], [2.294, 2.947, 10.169], [3.249, 5.657, 1.354], [2.985, 9.413, 8.122], [4.092, 3.744, 7.865]]}}, "run_times": ["melt and quench on the learned potential PET-MAD-S 1.6 (with VASP's single points, to correct its pressure), 6 runs (97 to 102 atoms): 5,655 to 8,116 s each on 4 vCPUs (AMD EPYC, Intel Xeon).", "r²SCAN+rVV10 relaxation in VASP, 6 runs (97 to 102 atoms): 188 to 2,123 s each on 16 vCPUs (AMD EPYC, Intel Xeon).", "r²SCAN response to a field in VASP, 4 runs (99 to 102 atoms): 916 to 2,079 s each on 16 vCPUs (AMD EPYC, Intel Xeon).", "r²SCAN+rVV10 force constants in VASP, 4 runs (99 to 102 atoms): 321 to 759 s each on 16 vCPUs (AMD EPYC).", "r²SCAN+rVV10 elastic constants in VASP, 6 runs (97 to 102 atoms): 712 to 1,337 s each on 16 vCPUs (AMD EPYC, Intel Xeon).", "HSE06 levels in VASP, 4 runs (99 to 102 atoms): 184 to 348 s each on 16 vCPUs (AMD EPYC, Intel Xeon).", "r²SCAN optical spectrum in VASP, 4 runs (99 to 102 atoms): 775 to 1,238 s each on 16 vCPUs (AMD EPYC)."]}